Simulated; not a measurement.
{"formula": "CaCoGa3", "space_group": "Pnma", "property": "Bader charges", "method": {"name": "r²SCAN, with Bader's analysis of the density", "program": "our DFT code", "known_error": "In our tests on over 100 crystals, our DFT code's and VASP's mean charges of an element differed by 0.01 e in the median, and by about 0.3 e at most, in perchlorates, where our DFT code's match a calculation with all the electrons."}, "notes": ["Sites are numbered by element in the order of the structure's list, and are given only where an element's atoms differ by 0.05 e or more.", "A Bader charge is not an oxidation state: in a salt it's usually smaller, and in an alloy it also counts how the atoms share the space.", "Our own script averages the atoms' charges, and gives any maximum of the density on a bond between two like atoms of a non-metal or metalloid to those atoms.", "Electrons between the atoms, as in an electride, count as an atom's unless the density has a maximum there.", "The remaining notes are on the crystal's structure and ground state.", "r²SCAN puts the magnetic metals Cr, Fe and Co too low in energy beside many of their compounds, so one that has been made can seem unstable, most of all where that element is among its competing phases.", "r²SCAN can give a metal moments that are too large, or that the real one lacks, and can choose the wrong order."], "structure": {"cell": {"a": 8.199, "b": 4.059, "c": 10.573}, "sites": [["Ca", "4c", 0.19, 0.25, 0.0082], ["Co", "4c", 0.1067, 0.25, 0.3524], ["Ga", "4c", 0.0545, 0.25, 0.5801], ["Ga", "4c", 0.3584, 0.25, 0.7231], ["Ga", "4c", 0.3794, 0.25, 0.2814]], "relaxed_in": "r²SCAN", "starting_structure": "a calculated one from the Alexandria database"}, "values": {"mean_charges_e": {"Ca": 1.33, "Co": -0.62, "Ga": -0.23}, "charges_of_unlike_sites_e": {"Ga1": -0.13, "Ga2": -0.34, "Ga3": -0.23}, "mean_basin_volumes_Å3": {"Ca": 14.2, "Co": 15.1, "Ga": 19.6}}, "ground_state": {"method": "r²SCAN", "program": "our DFT code", "energy_above_hull_meV_per_atom": 75, "magnetic_order": "antiferromagnetic"}, "run_times": {"this_property": ["Our DFT code, r²SCAN single point with Bader charges (40 atoms, 144 k-points, spin-polarised): 7.0 min on 16 vCPUs (AMD EPYC)."]}}